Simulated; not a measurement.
{"formula": "C10H12N4O", "space_group": "P2/c", "property": "orbital make-up of the electronic states", "method": {"name": "r²SCAN+rVV10, with Löwdin's projections of the states", "program": "our DFT code", "known_error": "In our tests on 61 crystals, our DFT code and VASP agreed within 0.05 eV on a centre and 1 point on a share nine times in ten, but another choice of orbitals often changes a share by 10 to 60% of itself, and typically moves a centre by 0.1 eV, or by 0.3 for an early metal's d and 0.7 for a metal's p."}, "notes": ["Our DFT code projects the states on free atoms' orbitals, made orthogonal by Löwdin's method, and our own script averages over energy, so counts and shares are approximate.", "A shell's centre is the mean energy of the middle 80% of its filled states, over all its element's atoms, and its marks are the means around their 10% and 90% points. Its count includes its share of the bonds, so a formally empty shell has one too.", "Energies are from the valence-band top, and states are counted down to −12 eV. A shell may have gaps between its marks, so its centre is a mean and needn't be a level. Weight in a distant band can pull a mark far out, and the centre too.", "The shares of the highest filled and the lowest empty state are means over any states that are degenerate with them. Those within 0.3 eV can differ, since a flatter band nearby can outweigh that state.", "The rest of the states lies in shells that aren't named, such as most elements' outer s, or in no orbital, as between the atoms."], "caution": "Some of these results are doubtful; see the notes after them.", "structure": {"cell": {"a": 11.871, "b": 6.38, "c": 6.63, "beta": 105.06}, "sites": [["C", "4g", 0.1424, 0.0195, 0.0018], ["C", "4g", 0.2298, 0.1584, 0.9718], ["C", "4g", 0.3085, 0.4458, 0.8745], ["C", "4g", 0.3486, 0.1196, -0.0001], ["C", "4g", 0.3981, 0.3009, 0.9392], ["H", "4g", 0.0123, 0.3107, 0.1403], ["H", "4g", 0.1275, 0.4295, 0.8494], ["H", "4g", 0.1669, 0.1449, 0.5312], ["H", "4g", 0.3099, 0.3975, 0.3135], ["H", "4g", 0.3922, -0.0245, 0.0602], ["H", "4g", 0.488, 0.3262, 0.9405], ["O", "2e", 0, 0.4064, 0.25], ["N", "4g", 0.0368, 0.0809, 0.9913], ["N", "4g", 0.208, 0.3592, 0.8956]], "relaxed_in": "r²SCAN+rVV10", "starting_structure": "a measured one from the Crystallography Open Database"}, "values": {"filled_shells": {"C 2p": {"electrons_per_atom": 2.7, "centre_eV": -5.39, "lower_mark_eV": -9.9, "upper_mark_eV": -1.3}, "H 1s": {"electrons_per_atom": 0.6, "centre_eV": -7.32, "lower_mark_eV": -10.5, "upper_mark_eV": -4.5}, "O 2p": {"electrons_per_atom": 5.0, "centre_eV": -5.11, "lower_mark_eV": -8.7, "upper_mark_eV": -2.9}, "N 2p": {"electrons_per_atom": 3.4, "centre_eV": -5.56, "lower_mark_eV": -10.2, "upper_mark_eV": -1.4}}, "shares_within_0.3_eV_of_the_valence_band_top_percent": {"C 2p": 77, "N 2p": 22, "the rest": 1}, "shares_within_0.3_eV_of_the_conduction_band_bottom_percent": {"C 2p": 74, "N 2p": 22, "the rest": 3}, "shares_of_the_highest_filled_state_percent": {"C 2p": 79, "N 2p": 20, "the rest": 1}, "shares_of_the_lowest_empty_state_percent": {"C 2p": 72, "N 2p": 24, "the rest": 4}}, "ground_state": {"method": "r²SCAN+rVV10", "program": "our DFT code", "energy_above_hull_meV_per_atom": 220, "magnetic_order": "none"}, "notes_on_the_results": {"notes": ["What a shell has below the lowest energy that is counted, as in the 2s bands of N, O and F, is left out, so its count can be short. That limit may run through a band here, so the marks and centres of H 1s and N 2p may depend on it.", "The remaining notes are on the crystal's structure and ground state.", "Its volume ends 8% smaller than in the measured structure from which it began. The calculation leaves out thermal and zero-point expansion.", "In our tests on crystals of molecules, so narrow a gap in r²SCAN+rVV10 was typically 25 to 40% narrower than HSE06's, which may itself be too narrow."]}, "run_times": {"this_property": ["Our DFT code, r²SCAN+rVV10 single point with density of states (54 atoms, 48 k-points, 405-point k-mesh for the density of states): 2.2 min on 16 vCPUs (Intel Xeon)."]}}